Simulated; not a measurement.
{"formula": "(NH4)2SeBr6", "space_group": "Fm-3m", "property": "spin–orbit splittings at the band edges", "method": {"name": "r²SCAN with spin–orbit coupling", "program": "dft", "known_error": "In our tests on 11 semiconductors with no atom heavier than tellurium, r²SCAN's split-off energies were typically 5% under the measured ones (in Carrier and Wei, arXiv:cond-mat/0403409), while its gaps are usually too narrow, and its spin splittings have had only one test against measurement (Sakano et al., arXiv:1205.3005)."}, "notes": ["The bands, and so the gap, were made self-consistent with spin–orbit coupling, with no atom moved.", "The crystal has an inversion, which with time reversal keeps every level twofold, so no band's spins are split."], "caution": "The crystal's structure or ground state is in some doubt; see the notes after the results.", "structure": {"cell": {"a": 10.397}, "sites": [["N", "8c", 0.25, 0.25, 0.25], ["H", "32f", 0.307, 0.307, 0.307], ["Se", "4a", 0, 0, 0], ["Br", "24e", 0.2479, 0, 0]], "relaxed_in": "r²SCAN+rVV10", "starting_structure": "a calculated one from the Open Quantum Materials Database"}, "values": {"r²SCAN_gap_without_the_coupling_eV": 1.76, "r²SCAN_gap_with_the_coupling_eV": 1.65, "valence_top_at": "Γ", "conduction_bottom_at": "L", "valence_split_off_energy_eV": 0.27, "valence_spin_splitting_meV": 0, "valence_spin_splitting_coefficient_α_eV_Å": 0, "conduction_spin_splitting_meV": 0, "conduction_spin_splitting_coefficient_α_eV_Å": 0}, "ground_state": {"method": "r²SCAN+rVV10", "program": "dft", "energy_above_hull_meV_per_atom": 0, "magnetic_order": "none"}, "notes_on_the_results": {"notes": ["Without the coupling, the valence edge at Γ is a threefold level. With it, the edge there is fourfold, counting spins, and a twofold level lies 270 meV lower, which is the split-off energy.", "Without the coupling, the conduction edge isn't a threefold level that lies clear of the other bands, so it gets no split-off energy.", "The remaining notes are on the crystal's structure and ground state.", "In our tests on crystals of molecules, so narrow a gap in r²SCAN+rVV10 was typically 25 to 40% narrower than HSE06's, which may itself be too narrow."]}, "run_times": {"this_property": ["r²SCAN single point, 2 runs (17 atoms): 6 s (3×3×3 k-mesh) and 14 s (5×5×5 k-mesh) on 4 vCPUs (Intel Xeon).", "r²SCAN single point with band energies, 2 runs (17 atoms, 3×3×3 k-mesh): 10 s (bands at 21 k-points) and 12 s (bands at 5 k-points) on 4 vCPUs (Intel Xeon).", "r²SCAN+SOC single point with band energies (17 atoms, 3×3×3 k-mesh, with a search for the band edges over many further k-points): 9 s on 16 vCPUs (Intel Xeon).", "Together these used 5.2 vCPU-minutes."]}}